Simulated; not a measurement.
{"formula": "Ba3SbBO3", "space_group": "P6_3/mmc", "property": "quasiparticle band gap", "method": {"name": "G₀W₀ from r²SCAN, without phonons or spin–orbit coupling, but for the values that name the coupling", "program": "dft", "known_error": "In our tests on 25 oxides such as SnO₂, CaO and LaAlO₃, G₀W₀ from r²SCAN missed 12 measured band gaps by 0.4 eV on average, either way, and lay 0.3 above 13 edges of absorption."}, "notes": ["For the gap with spin–orbit coupling, each band edge is moved as the coupling moves it in r²SCAN.", "Excitons absorb light below this gap: by some tens of meV in a covalent semiconductor, by up to several tenths of an eV in an oxide, and by 1 to 4 eV where molecular ions or separate groups, such as NO₂⁻ or VO₄³⁻, hold them.", "The DFT code gives the quasiparticle levels, and our own scripts extrapolate them in plane waves and k-points and interpolate them onto a denser mesh of k-points."], "structure": {"cell": {"a": 5.571, "c": 14.535}, "sites": [["Ba", "2b", 0, 0, 0.25], ["Ba", "4f", "1/3", "2/3", 0.6094], ["Sb", "2a", 0, 0, 0], ["B", "2c", "1/3", "2/3", 0.25], ["O", "6h", 0.4774, 0.9548, 0.25]], "relaxed_in": "r²SCAN+rVV10", "starting_structure": "a calculated one, made by putting other elements into a structure from the Materials Project or the Crystallography Open Database and relaxing it with the learned potential PET-OMat"}, "values": {"band_gap_eV": 2.98, "gap_type": "indirect, but nearly direct", "valence_top_at": "K", "conduction_bottom_at": "M", "least_direct_gap_eV": 3.02, "least_direct_gap_at": "M", "numerical_error_eV": 0.06, "quasiparticle_weight_at_valence_top": 0.78, "quasiparticle_weight_at_conduction_bottom": 0.8, "gap_between_the_same_states_in_r²SCAN_eV": 2.01, "gap_between_the_same_states_with_bare_exchange_eV": 7.3, "band_gap_with_spin_orbit_eV": 2.95, "gap_type_with_spin_orbit": "direct, or nearly so", "valence_top_with_spin_orbit_at": "M", "least_direct_gap_with_spin_orbit_eV": 2.95}, "ground_state": {"method": "r²SCAN+rVV10", "program": "dft", "energy_above_hull_meV_per_atom": 0, "band_gap_eV": 1.89, "band_gap_with_spin_orbit_eV": 1.85, "magnetic_order": "none"}, "notes_on_the_results": {"notes": ["G₀W₀ starts from r²SCAN without rVV10, whose gap on this structure is 1.91 eV.", "Other k-points, in another valley or along a flat band, lie so near an edge in energy that whether the gap is direct is too close to tell. Taken at face value, the valence band is 0.04 eV lower at M than at K, and the conduction band is 0.04 eV higher at Γ than at M.", "In r²SCAN+rVV10 the conduction-band bottom is at Γ, where G₀W₀'s band is too near its own bottom to tell which is lower.", "On 32 k-points, with the screening and the empty bands cut off at 100 eV, G₀W₀'s gap is an unconverged 2.89 eV. Extrapolating the mesh, from 18 and 32 points, changes that by +0.01 eV. Extrapolating the basis, by runs with harder PAW files and cutoffs of up to 260 eV on a coarser mesh, and by a remainder that is fitted to higher cutoffs in small cells, changes it by +0.08 eV. An edge lies between the mesh's points, where the correction is interpolated. The numerical error is about ±0.06 eV, mostly from the basis."]}, "run_times": {"this_property": ["G₀W₀@r²SCAN quasiparticle energies with their ground state, 5 runs (16 atoms): from 17 s (3 k-points, 953 bands, 100 eV screening cutoff) to 94 s (3 k-points, 1,952 bands, 165 eV screening cutoff) on 4 vCPUs (AMD EPYC), summing to 3.9 min.", "G₀W₀@r²SCAN quasiparticle energies with their ground state, 2 runs (16 atoms): 29 s (32 k-points, 953 bands, 100 eV screening cutoff) and 95 s (3 k-points, 3,791 bands, 260 eV screening cutoff) on 16 vCPUs (AMD EPYC).", "r²SCAN+rVV10 single point with band energies (16 atoms, 32 k-points, bands at 6 k-points): 12 s on 4 vCPUs (Intel Xeon 6975P-C).", "r²SCAN single point, 2 runs (16 atoms): 13 s (32 k-points) and 16 s (147 k-points) on 4 vCPUs (Intel Xeon).", "r²SCAN single point with band energies, 2 runs (16 atoms, 32 k-points): 15 s (bands at 39 k-points) and 22 s (bands at 17 k-points) on 4 vCPUs.", "r²SCAN+SOC single point with band energies (16 atoms, 32 k-points, with a search for the band edges over many further k-points): 14 s on 16 vCPUs (AMD EPYC).", "r²SCAN single point with band energies (16 atoms, 32 k-points, bands at 1 k-point): 7 s on 4 vCPUs (Intel Xeon 6975P-C).", "Together these used 58 vCPU-minutes."]}}